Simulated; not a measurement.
{"formula": "Sc2RhIr", "space_group": "P4/mmm", "property": "relaxed structure and formation energy", "method": {"name": "r²SCAN", "program": "our DFT code", "known_error": "On alloys and other crystals with few anions or none in our tests, it missed measured formation enthalpies by 0.05 eV per atom and volumes by 1.5% on average. Its competing phases and elements may have used any of our builds. Put on one zero, their energies agreed within 0.13 meV per atom in nine of ten, but about one magnetic run in fifty ended in another state."}, "notes": ["A learned potential took the relaxation's first steps, and DFT finished it. No distortion of lower symmetry was looked for, except any that an order of spins or orbitals brings, so the crystal may be unstable against one.", "The values with spin–orbit coupling rest on a further run, with no atom moved. All the others leave it out. In our tests on six compounds, our DFT code and VASP differed by 0.01 eV per atom on average in the coupling's effect on the formation energy.", "The hull is built from a list of measured and predicted phases of these elements, in the same method. Most of those were relaxed by a learned potential and then loosely by DFT, which in a few left the potential's cell as it was.", "In our tests the cohesive energies of 22 transition metals missed by 0.4 eV per atom on average, and a compound carries its elements' errors in proportion.", "The states at the Fermi level are averaged over about 0.1 eV.", "The formation energy is relative to hcp Sc (ferromagnetic in r²SCAN, unlike the real metal; the moments lower that metal by about 40 meV per Sc atom), fcc Rh and fcc Ir."], "structure": {"cell": {"a": 4.543, "c": 3.208}, "sites": [["Sc", "2e", 0, 0.5, 0.5], ["Rh", "1a", 0, 0, 0], ["Ir", "1c", 0.5, 0.5, 0]], "relaxed_in": "r²SCAN", "before_relaxation": {"source": "a calculated one from the Open Quantum Materials Database", "space_group": "P4/mmm", "cell": {"a": 4.559, "c": 3.222}, "sites": [["Sc", "2e", 0, 0.5, 0.5], ["Rh", "1a", 0, 0, 0], ["Ir", "1c", 0.5, 0.5, 0]]}}, "values": {"formation_energy_eV_per_atom": -1.106, "energy_above_hull_meV_per_atom": 7, "cohesive_energy_eV_per_atom": 6.26, "band_gap_eV": 0.0, "states_at_fermi_level_per_eV_per_atom": 0.26, "unenhanced_sommerfeld_coefficient_mJ_per_K2_per_mol_of_atoms": 0.61, "density_g_per_cm3": 9.66, "volume_Å3_per_atom": 16.55, "magnetic_order": "none", "formation_energy_with_spin_orbit_eV_per_atom": -1.094, "band_gap_with_spin_orbit_eV": 0.0, "states_at_fermi_level_with_spin_orbit_per_eV_per_atom": 0.25, "dimensions_of_bonding": 3, "is_polar": false, "nearest_neighbours_Å": {"Sc–Ir": 2.78, "Sc–Rh": 2.78}, "neighbours": {"Sc": "4 Rh at 2.78 Å, 4 Ir at 2.78 Å and 6 Sc at 3.21 Å", "Rh": "8 Sc at 2.78 Å, 2 Rh at 3.21 Å and 4 Ir at 3.21 Å", "Ir": "8 Sc at 2.78 Å, 2 Ir at 3.21 Å and 4 Rh at 3.21 Å"}, "lowest_mixture_of_other_formulas": [{"formula": "Sc3Rh2Ir", "space_group": "P-3m1", "share_of_atoms": 0.5, "formation_energy_eV_per_atom": -1.099, "structure_is_from": "Alexandria"}, {"formula": "Sc3RhIr2", "space_group": "P-3m1", "share_of_atoms": 0.5, "formation_energy_eV_per_atom": -1.114, "structure_is_from": "Alexandria"}], "energy_above_that_mixture_meV_per_atom": 1}, "notes_on_the_results": {"notes": ["The crystal lies 7 meV per atom above another structure of this formula, one from the Materials Project in space group Fm-3m. That structure has a formation energy of −1.112 eV per atom and 16.6 Å³ per atom, and is listed with 4 atoms in its primitive cell. On its own mesh of k-points, that structure's gap is zero in r²SCAN.", "No lower state came from starting with parallel spins.", "Its electrons could fill whole bands, but these overlap the next by at least 1.30 eV."]}, "run_times": {"relaxation_and_ground_state": ["The learned potential PET-MAD, first guess at the structure, which DFT may not use (4 atoms): 14 s on 4 vCPUs (AMD EPYC).", "Our DFT code, r²SCAN single point, 4 runs (4 atoms): from 6 s (448 k-points, light settings) to 9 s (448 k-points, spin-polarised, light settings) on 4 vCPUs (AMD EPYC), summing to 30 s.", "Our DFT code, r²SCAN relaxation (4 atoms, 512 k-points, 5 steps): 11 s on 4 vCPUs (AMD EPYC).", "Our DFT code, r²SCAN relaxation (4 atoms, 3,146 k-points, 5 steps): 11 s on 16 vCPUs (AMD EPYC).", "Our DFT code, r²SCAN single point with band energies (4 atoms, 648 k-points, bands at 301 k-points): 10 s on 4 vCPUs (AMD EPYC).", "Our DFT code, r²SCAN single point with density of states (4 atoms, 2,662 k-points): 17 s on 4 vCPUs (AMD EPYC).", "Our DFT code, r²SCAN+SOC single point with density of states (4 atoms, 2,662 k-points): 21 s on 16 vCPUs (AMD EPYC).", "Together these used 14 vCPU-minutes."]}}